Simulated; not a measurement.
{"material": "amorphous SiO₂/largely crystalline HfO₂ with an oxide layer of 75% Ga and 25% Tl", "family": "dipole layers between amorphous silica and largely crystalline hafnia", "design": {"dopant": "Tl", "codopant": "Ga", "share": 75}, "added_cations_1e14_per_cm2": {"Ga": 5.44, "Tl": 1.81}, "method": "Learned potentials made this structure. NEP89 quenched the two films, and PET-MAD relaxed them, and then, with every mass set to 25 u, melted the middle of the stack at 5000 K, held it at 3200 K for 4.5 ps, cooled it to 1400 K in 9 ps and then to 100 K, and relaxed it. r²SCAN at 500 eV (PAW, Γ point, dipole correction) then relaxed it for up to 12 steps, towards 0.12 eV/Å. Atoms tagged 0 stayed where the potentials put them, and those tagged 2 moved as one body. The undoped stacks' and crystalline oxides' values were calculated beforehand in the DFT code, with the same PAW files. A threshold shift is the vacuum step of a blank, which is the same stack with a layer of HfO₂, less this stack's.", "check_against_measurements": "This method missed its check: for six elements, differences between mean shifts were 0.32 V off, where 0.25 was allowed and predicting no change gives 0.44. That supports a large change's direction, and not its size. The other quantities are unchecked. No measured shift was compared for Ga. No measured shift was compared for Tl.", "limits": "There is no silicon channel, gate metal or fixed charge, and the layer was put at the interface by hand. The potentials have no explicit long-range electrostatics. PET-MAD's energies favour large dipoles more than r²SCAN's do, so it probably exaggerates differences between layers. The slab's free faces can set its gap. The melt's height is fixed by an assumed volume for each oxide, which the added thickness mostly repeats.", "note": "This is one small glass. Its step scatters from glass to glass by 0.6 to 1.2 V, depending on the layer, so only the mean of many is a prediction. A state's shares are as the DFT code divides it among the atoms, and another division would give other shares.", "zero_of_the_shifts": "The blank only adds HfO₂ to HfO₂, which should shift nothing, yet its vacuum step lies 0.26 ± 0.05 V from that of the stack with no layer, for an unknown cause. So the zero of these shifts is unsure by about that much, and those from the blank were mostly more negative than the measured ones.", "threshold_shift_of_all_cells_V": {"mean": -0.435, "standard_error": 0.077, "cells": 125, "mean_from_the_stack_with_no_layer": -0.174}, "r2SCAN": {"vacuum_step_hafnia_less_silica_eV": -0.956, "slab_gap_eV": 4.13, "highest_filled_state_shares": {"O": 0.96, "Si": 0.0, "Hf": 0.03, "Ga": 0.01, "Tl": 0.0}, "lowest_empty_state_shares": {"O": 0.41, "Si": 0.0, "Hf": 0.57, "Ga": 0.01, "Tl": 0.0}, "threshold_shift_V": -0.569, "largest_force_left_eV_per_angstrom": 0.099, "dopants": {"Ga": {"effective_coordination_number": 4.02, "oxygen_bond_angstrom": 1.861, "share_of_its_oxygens_on_Si": 0.43, "share_of_its_oxygens_on_Hf": 0.57}, "Tl": {"effective_coordination_number": 5.88, "oxygen_bond_angstrom": 2.876, "share_of_its_oxygens_on_Si": 0.79, "share_of_its_oxygens_on_Hf": 0.21}}, "Si_O_Si_bridges": 42, "oxygens_on_one_Si": 12, "O_O_bonds": 0}, "structure_from_the_learned_potentials": {"cell_angstrom": [10.5, 10.5, 29.0], "elements": "O Si Si O O O Si O O O O Si O Si Si O Si Si O O O Si Si O O O O O O O O O Si O O O Si Si O O O Si O O O O Si O Si O Si O O O O Si O O Si Si O O Si Si O O Si O Si O O O Hf O O Hf O O Hf O O O Hf Hf Hf O O Hf O O Hf O O Hf O O O Hf O O O O O O Hf Hf O O O O O O O O O O O Hf Hf O O O O O O Hf Hf O O Hf O O Hf Hf Hf O O O O Hf O Hf Hf Hf Ga O O Ga Tl Ga O Ga O O Ga Tl O O O O Ga O", "tags": "110111100111101011111011101101111001010000000011000001100111110010010000122122112221122122111222111111122111211212221221112122122211222221111221111111111111111111", "positions_angstrom": [[1.552, 2.459, 9.529], [2.142, 8.609, 9.438], [0.545, 3.571, 8.963], [10.493, 2.152, 12.927], [0.107, 6.166, 12.131], [9.966, 0.939, 10.52], [6.367, 0.96, 14.742], [4.433, 6.752, 5.376], [5.133, 9.379, 5.872], [6.171, 3.981, 12.528], [4.837, 5.481, 9.618], [9.718, 5.606, 10.917], [8.182, 2.411, 11.75], [8.955, 9.348, 7.013], [4.153, 9.421, 14.79], [5.259, 4.156, 5.432], [1.959, 0.769, 15.817], [8.363, 9.077, 12.185], [4.347, 9.349, 13.14], [3.988, 1.719, 9.725], [8.453, 5.066, 11.829], [8.358, 6.497, 8.266], [5.609, 9.995, 12.311], [6.142, 2.502, 15.132], [2.745, 3.256, 11.806], [4.256, 7.725, 7.814], [9.048, 6.523, 9.742], [1.612, 8.15, 17.174], [6.817, 6.023, 8.19], [5.22, 10.473, 15.394], [2.648, 5.974, 17.93], [8.993, 7.942, 13.104], [4.581, 0.229, 9.438], [9.848, 2.943, 7.989], [9.446, 10.3, 8.227], [8.268, 4.82, 14.496], [4.066, 5.213, 5.81], [2.68, 2.075, 10.639], [5.896, 3.523, 7.842], [5.955, 1.586, 5.917], [10.474, 4.151, 5.7], [6.244, 3.152, 6.297], [1.408, 8.662, 8.05], [2.59, 8.597, 5.809], [10.284, 9.016, 6.087], [8.441, 7.936, 7.587], [7.422, 3.806, 11.563], [0.82, 9.151, 10.278], [6.064, 0.06, 6.531], [7.864, 3.404, 6.11], [1.165, 8.214, 6.517], [2.559, 4.74, 5.363], [1.379, 4.453, 7.866], [8.755, 9.105, 10.58], [2.294, 0.84, 11.649], [1.242, 4.994, 6.314], [0.971, 6.608, 6.346], [2.705, 7.03, 9.607], [9.425, 1.401, 11.996], [9.897, 9.983, 9.815], [5.439, 10.328, 10.739], [7.023, 4.021, 10.016], [9.262, 3.897, 6.774], [3.867, 6.323, 8.603], [3.341, 9.672, 9.464], [5.434, 0.229, 8.03], [4.122, 8.143, 6.215], [2.645, 10.026, 15.03], [6.134, 4.733, 8.904], [9.126, 5.378, 7.416], [7.634, 10.082, 6.373], [3.843, 5.244, 7.409], [1.136, 6.43, 16.437], [5.577, 7.786, 21.821], [5.576, 0.009, 21.627], [9.37, 10.004, 19.521], [9.076, 7.785, 21.819], [7.328, 5.299, 23.582], [2.028, 4.782, 19.467], [0.372, 0.618, 15.806], [9.079, 0.009, 21.628], [0.326, 2.859, 23.632], [9.076, 4.006, 23.209], [7.574, 2.393, 18.482], [5.43, 10.413, 19.447], [3.826, 5.3, 23.582], [9.074, 2.535, 21.819], [4.353, 6.127, 16.2], [3.826, 8.108, 23.634], [7.326, 2.858, 23.637], [9.2, 5.777, 19.332], [3.724, 6.674, 20.039], [0.829, 9.411, 19.349], [9.078, 9.256, 23.211], [0.327, 8.108, 23.634], [0.327, 0.05, 23.585], [0.188, 1.195, 20.03], [1.98, 0.694, 19.323], [5.496, 5.415, 14.885], [4.236, 7.966, 15.456], [8.522, 2.77, 16.643], [7.227, 6.372, 19.954], [8.71, 3.846, 19.193], [0.325, 5.3, 23.582], [2.077, 4.006, 23.209], [9.217, 4.631, 16.313], [3.904, 4.114, 19.73], [6.462, 9.04, 18.649], [7.326, 0.048, 23.584], [0.104, 5.348, 17.848], [8.835, 0.594, 17.966], [9.078, 5.259, 21.625], [6.007, 3.764, 18.512], [2.077, 0.008, 21.627], [5.577, 5.26, 21.626], [5.577, 2.535, 21.822], [7.313, 1.055, 20.022], [5.577, 4.006, 23.209], [7.326, 6.671, 22.109], [1.961, 2.914, 18.826], [0.616, 6.441, 19.995], [8.166, 6.0, 17.478], [2.077, 2.534, 21.82], [2.611, 1.029, 17.289], [3.827, 2.859, 23.635], [3.826, 1.419, 22.11], [4.16, 2.702, 18.245], [7.327, 8.108, 23.636], [2.076, 5.26, 21.626], [2.077, 9.256, 23.21], [3.79, 3.864, 16.658], [5.524, 6.56, 17.807], [0.326, 6.67, 22.108], [5.577, 9.256, 23.211], [0.325, 1.42, 22.109], [2.076, 7.786, 21.818], [3.826, 0.05, 23.586], [3.504, 9.484, 19.17], [2.548, 5.652, 15.187], [2.249, 7.947, 19.047], [8.97, 8.084, 18.962], [7.326, 1.42, 22.111], [3.826, 6.671, 22.108], [5.4, 5.466, 19.5], [7.258, 7.489, 18.241], [10.081, 6.454, 15.225], [6.772, 8.878, 12.327], [6.537, 4.066, 14.333], [3.877, 5.532, 12.372], [2.283, 3.786, 15.633], [8.942, 0.016, 12.704], [9.156, 1.032, 16.177], [6.098, 0.803, 13.119], [2.373, 2.083, 14.765], [9.289, 6.187, 13.564], [1.158, 8.567, 13.0], [7.812, 0.406, 15.176], [10.456, 4.388, 10.19], [3.835, 1.37, 19.957], [5.649, 1.307, 18.022], [1.792, 2.054, 12.965], [0.516, 3.947, 15.782]]}, "structure_after_r2SCAN": {"cell_angstrom": [10.5, 10.5, 29.0], "elements": "O Si Si O O O Si O O O O Si O Si Si O Si Si O O O Si Si O O O O O O O O O Si O O O Si Si O O O Si O O O O Si O Si O Si O O O O Si O O Si Si O O Si Si O O Si O Si O O O Hf O O Hf O O Hf O O O Hf Hf Hf O O Hf O O Hf O O Hf O O O Hf O O O O O O Hf Hf O O O O O O O O O O O Hf Hf O O O O O O Hf Hf O O Hf O O Hf Hf Hf O O O O Hf O Hf Hf Hf Ga O O Ga Tl Ga O Ga O O Ga Tl O O O O Ga O", "tags": "110111100111101011111011101101111001010000000011000001100111110010010000122122112221122122111222111111122111211212221221112122122211222221111221111111111111111111", "positions_angstrom": [[1.554, 2.445, 9.483], [2.147, 8.633, 9.436], [0.545, 3.571, 8.963], [10.542, 2.408, 12.79], [0.141, 6.289, 12.09], [9.983, 1.036, 10.469], [6.347, 1.343, 14.679], [4.433, 6.752, 5.376], [5.133, 9.379, 5.872], [6.231, 4.175, 12.545], [4.834, 5.48, 9.613], [9.759, 5.657, 10.908], [8.174, 2.472, 11.73], [8.955, 9.348, 7.013], [4.119, 9.834, 14.757], [5.259, 4.156, 5.432], [1.936, 1.278, 15.716], [8.414, 9.265, 12.226], [4.354, 9.654, 13.13], [3.995, 1.75, 9.672], [8.51, 5.104, 11.804], [8.358, 6.497, 8.266], [5.644, 10.255, 12.322], [6.068, 2.877, 15.054], [2.798, 3.428, 11.64], [4.256, 7.725, 7.814], [9.072, 6.559, 9.725], [1.609, 8.836, 17.116], [6.817, 6.023, 8.19], [5.244, 10.821, 15.365], [2.812, 6.65, 17.803], [9.044, 8.115, 13.107], [4.59, 0.259, 9.432], [9.848, 2.943, 7.989], [9.446, 10.3, 8.227], [8.367, 5.173, 14.548], [4.066, 5.213, 5.81], [2.709, 2.152, 10.588], [5.896, 3.523, 7.842], [5.955, 1.586, 5.917], [10.474, 4.151, 5.7], [6.244, 3.152, 6.297], [1.408, 8.662, 8.05], [2.59, 8.597, 5.809], [10.284, 9.016, 6.087], [8.441, 7.936, 7.587], [7.446, 3.89, 11.563], [0.829, 9.227, 10.266], [6.064, 0.06, 6.531], [7.864, 3.404, 6.11], [1.165, 8.214, 6.517], [2.559, 4.74, 5.363], [1.379, 4.453, 7.866], [8.747, 9.228, 10.611], [2.329, 1.005, 11.697], [1.242, 4.994, 6.314], [0.971, 6.608, 6.346], [2.709, 7.048, 9.603], [9.485, 1.553, 11.945], [9.901, 10.056, 9.814], [5.485, 10.424, 10.724], [7.025, 4.041, 10.015], [9.262, 3.897, 6.774], [3.867, 6.323, 8.603], [3.358, 9.686, 9.488], [5.434, 0.229, 8.03], [4.122, 8.143, 6.215], [2.652, 10.538, 14.936], [6.134, 4.733, 8.904], [9.126, 5.378, 7.416], [7.634, 10.082, 6.373], [3.843, 5.244, 7.409], [1.299, 7.093, 16.349], [5.69, 8.512, 21.705], [5.688, 0.735, 21.511], [9.482, 10.721, 19.441], [9.189, 8.511, 21.703], [7.441, 6.026, 23.466], [2.128, 5.484, 19.344], [0.357, 1.081, 15.632], [9.192, 0.735, 21.512], [0.438, 3.585, 23.516], [9.189, 4.733, 23.093], [7.66, 3.028, 18.315], [5.52, 11.08, 19.345], [3.938, 6.026, 23.466], [9.187, 3.261, 21.703], [4.458, 6.543, 16.088], [3.938, 8.834, 23.518], [7.439, 3.584, 23.521], [9.341, 6.623, 19.167], [3.86, 7.418, 19.916], [0.935, 10.117, 19.291], [9.19, 9.982, 23.095], [0.44, 8.834, 23.518], [0.44, 0.776, 23.468], [0.279, 1.923, 19.908], [2.073, 1.396, 19.216], [5.616, 5.849, 14.771], [4.082, 8.386, 15.441], [8.436, 3.27, 16.438], [7.342, 7.066, 19.829], [8.851, 4.639, 18.668], [0.438, 6.026, 23.466], [2.19, 4.732, 23.092], [9.367, 5.102, 16.428], [4.008, 4.857, 19.641], [6.515, 9.688, 18.542], [7.439, 0.775, 23.468], [0.327, 6.031, 17.781], [8.922, 1.225, 17.852], [9.191, 5.986, 21.508], [6.112, 4.436, 18.458], [2.19, 0.734, 21.511], [5.69, 5.986, 21.51], [5.69, 3.261, 21.706], [7.45, 1.745, 19.905], [5.69, 4.732, 23.093], [7.439, 7.397, 21.992], [2.106, 3.609, 18.726], [0.748, 7.208, 19.879], [8.395, 6.842, 17.316], [2.19, 3.26, 21.703], [2.544, 1.589, 17.186], [3.939, 3.585, 23.519], [3.939, 2.146, 21.994], [4.306, 3.404, 18.219], [7.44, 8.834, 23.52], [2.188, 5.986, 21.51], [2.19, 9.982, 23.094], [3.866, 4.405, 16.556], [5.666, 7.151, 17.626], [0.438, 7.396, 21.992], [5.69, 9.982, 23.095], [0.438, 2.146, 21.993], [2.189, 8.512, 21.702], [3.939, 0.776, 23.469], [3.606, 10.197, 19.069], [2.585, 6.074, 15.11], [2.345, 8.661, 18.944], [9.056, 8.793, 18.894], [7.438, 2.146, 21.994], [3.939, 7.397, 21.992], [5.511, 6.193, 19.391], [7.345, 8.19, 18.041], [10.26, 6.742, 15.174], [6.827, 9.17, 12.459], [6.653, 4.434, 14.336], [3.963, 5.66, 12.313], [2.282, 4.258, 15.614], [9.104, 0.168, 12.715], [9.163, 1.558, 16.027], [6.068, 1.123, 13.06], [2.391, 2.577, 14.678], [9.412, 6.396, 13.56], [1.184, 8.97, 12.965], [7.818, 0.836, 15.083], [10.502, 4.427, 10.185], [3.953, 2.068, 19.852], [5.757, 1.972, 17.924], [1.839, 2.36, 12.894], [0.536, 4.178, 15.937]]}, "run_times": ["melt and quench of 2 cells with the learned potential PET-MAD, 64 runs (162 atoms): 3,101 to 7,456 s each on 4 vCPUs (AMD EPYC, Intel Xeon).", "r²SCAN relaxation, 126 runs (162 atoms): 112 to 1,014 s each on 16 vCPUs (AMD EPYC, Intel Xeon).", "HSE06 single point, 4 runs (162 atoms): 435 to 557 s each on 16 vCPUs (AMD EPYC)."]}